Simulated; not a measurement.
{"material": "amorphous Hf₇₀La₂₃Si₇ oxynitride with 43% N", "nominal_atomic_percent": {"Hf": 27.44, "La": 9.01, "N": 26.15, "O": 34.66, "Si": 2.74}, "how_its_cells_were_made": "The learned potential PET-MAD-S 1.6 cooled 6 melts of about 100 atoms (starting temperature 4300 to 4500 K) at 95 to 99 K/ps, with its pressure corrected to DFT's, to 45% of their starting temperature, and then to 300 K in a few ps. VASP, in r²SCAN+rVV10 without spin, then relaxed each glass's atoms and volume at 0 K. Springs kept the hot anions from pairing. So fast a quench leaves more disorder than a real glass has, and the composition may really crystallise or unmix.", "cell": "Number 3 of 6. One cell's values scatter about the glass's.", "atoms_in_the_cell": {"Hf": 28, "La": 9, "N": 27, "O": 35, "Si": 3}, "structure": {"method": "A learned potential's quench, last relaxed in r²SCAN+rVV10 by our DFT code.", "cubic_cell_side_angstrom": 11.322, "positions_angstrom": {"Hf": [[8.84, 7.28, 6.0], [0.61, 10.44, 9.69], [1.52, 6.31, 2.13], [7.01, 3.6, 9.81], [6.56, 0.61, 10.97], [9.52, 1.63, 7.87], [3.79, 4.49, 4.47], [8.15, 6.41, 8.85], [10.38, 0.47, 2.76], [6.83, 6.17, 4.07], [5.52, 9.09, 5.77], [2.19, 7.18, 10.36], [5.52, 9.04, 10.06], [3.09, 9.52, 7.87], [3.13, 1.66, 6.47], [11.21, 10.42, 5.95], [5.91, 0.5, 7.47], [2.09, 4.78, 7.91], [10.31, 4.83, 10.22], [2.5, 2.27, 2.19], [10.12, 8.53, 3.34], [1.38, 2.28, 9.64], [9.18, 9.97, 11.21], [9.49, 1.88, 11.04], [3.26, 10.61, 0.16], [3.74, 4.56, 0.18], [4.05, 7.92, 2.26], [10.75, 7.97, 8.23]], "La": [[7.33, 3.56, 6.17], [2.37, 10.61, 3.73], [5.0, 6.39, 7.69], [9.82, 4.6, 2.92], [6.76, 9.84, 2.5], [6.71, 6.3, 0.61], [6.38, 2.83, 2.47], [1.71, 7.11, 5.48], [0.33, 2.52, 4.99]], "N": [[10.61, 3.46, 0.48], [0.98, 9.67, 7.84], [9.92, 3.12, 6.6], [9.6, 0.31, 6.02], [11.24, 10.17, 3.84], [6.78, 4.9, 8.22], [6.48, 7.32, 5.84], [1.82, 9.16, 10.82], [2.46, 2.74, 8.02], [4.6, 9.02, 0.68], [3.5, 8.5, 6.26], [10.25, 9.38, 9.69], [9.64, 5.85, 7.4], [0.23, 4.11, 8.75], [9.06, 3.07, 9.42], [10.67, 8.27, 5.91], [1.47, 0.51, 5.77], [10.26, 0.16, 0.77], [6.74, 10.79, 5.75], [3.35, 6.46, 0.86], [0.78, 5.73, 0.18], [1.13, 4.27, 2.52], [3.31, 5.29, 6.32], [2.09, 3.08, 0.19], [5.77, 4.5, 4.45], [5.68, 4.34, 11.29], [3.19, 0.42, 1.81]], "O": [[0.93, 1.26, 3.0], [3.04, 6.14, 3.62], [9.89, 2.37, 3.32], [4.78, 9.34, 3.81], [3.21, 5.3, 9.57], [2.18, 0.5, 10.12], [5.95, 7.27, 2.61], [7.64, 5.03, 2.36], [5.14, 2.02, 6.46], [7.08, 9.81, 11.24], [3.82, 0.01, 7.37], [2.92, 2.61, 4.53], [11.12, 6.8, 3.16], [7.62, 1.55, 7.45], [5.54, 9.62, 7.98], [9.17, 8.82, 1.6], [8.38, 0.3, 10.1], [4.06, 3.6, 2.21], [7.48, 1.81, 4.56], [2.13, 8.35, 2.82], [3.81, 8.07, 9.24], [0.61, 4.87, 6.25], [1.28, 6.86, 8.45], [4.83, 11.0, 10.22], [8.25, 5.23, 10.59], [8.56, 11.01, 3.58], [6.03, 1.81, 9.42], [7.64, 2.33, 0.37], [6.2, 0.58, 1.62], [8.36, 7.99, 4.05], [11.03, 1.11, 9.33], [9.98, 6.81, 9.8], [8.57, 5.46, 4.87], [8.57, 8.12, 7.81], [6.54, 7.36, 9.75]], "Si": [[8.08, 0.35, 5.07], [10.64, 4.5, 7.26], [0.82, 4.09, 0.83]]}}, "density": {"method": "The volume that VASP's r²SCAN+rVV10 gave after the learned potential's quench.", "known_error": "It was 4% from the measured density (root mean square) in 45 oxide glasses and dense films.", "g_per_cm3": 8.32}, "thermal_conductivity": {"method": "Calculated by the harmonic theory of Allen and Feldman, in r²SCAN+rVV10 without spin, by our plane-wave PAW DFT code. That relaxed the cell's atoms again at its volume, to 0.003 eV/Å, and found its force constants by perturbation theory, at 500 eV and Γ. They were interpolated to 4×4×4 wavevectors, with the long-ranged forces of the Born charges. A mode's diffusivity sums its couplings to the others by the heat flux, and we gave that sum's delta function a Gaussian's standard deviation of 1 meV, which is four spacings of the lower half of the modes. The modes have Bose–Einstein statistics, and the structure is frozen at every temperature. Anharmonicity, the long free paths of sound waves, any electrons' heat and a film's interfaces are left out.", "known_error": "It usually reads low, and it failed its check on films. For about 55 bulk oxide glasses at room temperature, it gave a median 0.8 of the measured value, and 0.65 to 1.1 for eight in ten. About a quarter of those were measured as diffusivities, which we multiplied by our own heat capacities. For 19 oxide and nitride films the median was 0.8 too, but that range was 0.5 to 1.6, and it predicted the changes between one laboratory's films no better than assuming none. In–Zn and In–Ga–Zn oxides read 0.45 to 0.75, and no oxide of Hf or Zr could be checked. Other temperatures are nearly unchecked, and the cold values can be much lower still, as Si₃N₄'s was at 100 K.", "at_300_k_w_per_m_k": 0.724, "along_x_y_and_z_at_300_k_w_per_m_k": [0.75, 0.71, 0.711], "by_temperature_w_per_m_k": {"100 K": 0.387, "150 K": 0.512, "200 K": 0.606, "250 K": 0.674, "300 K": 0.724, "400 K": 0.786, "500 K": 0.821, "600 K": 0.841}}, "dielectric_response": {"method": "Perturbation theory in r²SCAN+rVV10 by our DFT code, on a shifted 2×2×2 mesh, with the ions' part from the harmonic modes at Γ. One soft mode can dominate that part in a cell.", "known_error": "These weren't themselves checked against measurements. In 356 oxide cells both constants were a median 2% above those of a method in VASP, whose static constant erred by about 25% against measured oxides. That one was 1.6 to 1.8 times too high for five of nine films with much La or Zr, and only 0.4 to 0.6 of the four highest measured constants, those of Nb₂O₅, SrTa₂O₆, LaLuO₃ and a bismuth borate.", "electronic_dielectric_constant": 5.29, "static_dielectric_constant": 21.1, "mean_born_charges_e": {"Hf": 4.64, "La": 4.2, "N": -3.15, "O": -2.64, "Si": 3.23}}, "run_times": ["r²SCAN+rVV10 relaxation, perturbation theory with a field and Allen–Feldman sums in our DFT code (102 atoms): 988 s on 16 vCPUs (AMD EPYC)."]}